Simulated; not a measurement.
{"formula": "ScNiZn3", "space_group": "Pm-3m", "property": "orbital make-up of the electronic states", "method": {"name": "r²SCAN, with Löwdin's projections of the states", "program": "our DFT code", "known_error": "In our tests on 61 crystals, our DFT code and VASP agreed within 0.05 eV on a centre and 1 point on a share nine times in ten, but another choice of orbitals often changes a share by 10 to 60% of itself, and typically moves a centre by 0.1 eV, or by 0.3 for an early metal's d and 0.7 for a metal's p."}, "notes": ["Our DFT code projects the states on free atoms' orbitals, made orthogonal by Löwdin's method, and our own script averages over energy, so counts and shares are approximate.", "A shell's centre is the mean energy of the middle 80% of its filled states, over all its element's atoms, and its marks are the means around their 10% and 90% points. Its count includes its share of the bonds, so a formally empty shell has one too.", "In our tests against measurement (in arXiv:1505.05245 and arXiv:2007.11150), r²SCAN put the d states of Zn and Cd 1.6 to 3.2 eV too high.", "Energies are from the Fermi level, and states are counted down to −12 eV, or −17 for Sc 3d and Zn 3d. A shell may have gaps between its marks, so its centre is a mean and needn't be a level. Weight in a distant band can pull a mark far out, and the centre too.", "Densities of states are of both spins, and are converged to about 5%, except beside narrow peaks and in dips. Those at the Fermi level are averaged over about 0.1 eV, so beside a steep edge they take in its tail.", "The rest of the states lies in shells that aren't named, such as most elements' outer s, or in no orbital, as between the atoms. Most metals' empty p shells aren't projected on, so their neighbours' counts and shares take in part of that weight.", "The d shell of Sc is wide enough to take in part of the neighbours' states, so its weight in the filled states and at the Fermi level can be too high."], "structure": {"cell": {"a": 6.06}, "sites": [["Sc", "3c", 0, 0.5, 0.5], ["Ni", "3d", 0.5, 0, 0], ["Zn", "1b", 0.5, 0.5, 0.5], ["Zn", "8g", 0.2133, 0.2133, 0.2133]], "relaxed_in": "r²SCAN", "starting_structure": "a calculated one from the Open Quantum Materials Database"}, "values": {"filled_shells": {"Sc 3d": {"electrons_per_atom": 2.3, "centre_eV": -1.78, "lower_mark_eV": -5.5, "upper_mark_eV": -0.2}, "Ni 3d": {"electrons_per_atom": 9.0, "centre_eV": -1.69, "lower_mark_eV": -2.8, "upper_mark_eV": -0.8}, "Zn 3d": {"electrons_per_atom": 10.0, "centre_eV": -7.23, "lower_mark_eV": -7.7, "upper_mark_eV": -6.8}}, "states_at_the_fermi_level_per_eV_per_atom": 0.5, "mean_states_per_eV_per_atom_in_ranges_from_the_fermi_level": {"−1.5 to 0 eV": 0.8, "−0.3 to 0 eV": 0.62, "0 to 0.3 eV": 0.38, "0 to 1.5 eV": 0.42}, "shares_at_the_fermi_level_percent": {"Sc 3d": 50, "Ni 3d": 18, "Zn 3d": 2, "the rest": 31}, "states_at_the_fermi_level_per_eV_per_atom_of_its_element": {"Sc 3d": 1.26, "Ni 3d": 0.44, "Zn 3d": 0.014}}, "ground_state": {"method": "r²SCAN", "program": "our DFT code", "energy_above_hull_meV_per_atom": 16, "magnetic_order": "none"}, "notes_on_the_results": {"notes": ["Within 1.5 eV of the Fermi level the density of states, per eV and atom and averaged over about 0.1 eV, is highest (1.70) at the lower end of that range. Within 1.5 eV of the Fermi level it is lowest (0.29) at +0.65 eV."]}, "run_times": {"this_property": ["Our DFT code, r²SCAN single point with density of states (15 atoms, 6×6×6 k-mesh, 11×11×11 k-mesh for the density of states): 13 s on 16 vCPUs (AMD EPYC)."]}}